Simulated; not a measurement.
{"series": "Core levels after adsorption of RuCp2 on hydroxylated Al₂O₃", "what_changes": "its form and face", "about": "These values are gathered from the members' own records, and the series may have further members that aren't given here. A pair of members is compared in the methods that have both. The methods disagree on it if two put it in opposite orders, each by more than any stated margin, and it's otherwise too close to tell if one is within that margin. Signs are counted likewise. A percentage is null where the mean size is within the margin. Agreement between methods doesn't show that they're right.", "quantities": [{"quantity": "Ru 3d5/2 binding energy from the clean face's vacuum level, in eV", "methods_and_checks": ["Plane-wave PAW DFT in VASP 6.6.1, as the difference of total energies with and without a core hole, corrected on a surface for the hole's periodic images. Each functional takes the same structure, which r²SCAN+rVV10 in our DFT code relaxed, mostly from a learned potential's proposal. Each element's binding energies are tied to one measured line, so the functionals' agreement on their size shows little, and it's their changes between members that test them. The runs have a frozen core, and on our test molecules r²SCAN's 2p shifts of Al, Si, P and S were on average 6 to 7% larger than all-electron PySCF's, by up to 0.6 eV, and some metals' were off by as large a share or more. A small shift whose initial- and final-state parts nearly cancel can be off by a larger one. A member with unlike atoms of an element gives the sort that its note names. Unless the quantity names an element, that atom can be of another element from one member to the next, as the one that binds comes first. Outside metals each face has its own zero, its vacuum level, so a change of binding energy between faces includes that of their potentials, and spectra wouldn't show it as it stands. Members can differ in their site and coverage, and their own records have the known errors."], "members": [{"member": "hydroxylated α-Al₂O₃(0001), with 15.3 bridging OH per nm²", "note": "3d5/2 of Ru in RuCp2 (which has no bond to the surface), bonded to 10 C; its sort is unchecked against measurements", "r²SCAN": 284.94, "HSE06": 284.92, "PBEsol": 284.85}, {"member": "amorphous Al₂O₃ with 7.2 OH per nm²", "note": "3d5/2 of Ru in RuCp2 (which has no bond to the surface), bonded to 10 C; its sort is unchecked against measurements", "r²SCAN": 285.25, "HSE06": 285.24, "PBEsol": 285.14}], "agreement": {"margin": 0.1, "all methods": {"on_each_member's_sign": {"agree": 2, "disagree": 0}, "on_each_pair's_order": {"agree": 1, "disagree": 0}}, "HSE06 against r²SCAN": {"on_each_member's_sign": {"agree": 2, "disagree": 0}, "on_each_pair's_order": {"agree": 1, "disagree": 0}, "mean_difference": -0.015, "mean_absolute_difference_as_percent_of_the_mean_size": 0.0, "mean_absolute_difference_in_changes_between_members_as_percent_of_their_mean_size": 3.2}, "PBEsol against r²SCAN": {"on_each_member's_sign": {"agree": 2, "disagree": 0}, "on_each_pair's_order": {"agree": 1, "disagree": 0}, "mean_difference": -0.1, "mean_absolute_difference_as_percent_of_the_mean_size": 0.0, "mean_absolute_difference_in_changes_between_members_as_percent_of_their_mean_size": 6.5}}}, {"quantity": "shift from free RuCp2's Ru bonded to 10 C, in eV", "methods_and_checks": ["Plane-wave PAW DFT in VASP 6.6.1, as the difference of total energies with and without a core hole, corrected on a surface for the hole's periodic images. Each functional takes the same structure, which r²SCAN+rVV10 in our DFT code relaxed, mostly from a learned potential's proposal. Each element's binding energies are tied to one measured line, so the functionals' agreement on their size shows little, and it's their changes between members that test them. The runs have a frozen core, and on our test molecules r²SCAN's 2p shifts of Al, Si, P and S were on average 6 to 7% larger than all-electron PySCF's, by up to 0.6 eV, and some metals' were off by as large a share or more. A small shift whose initial- and final-state parts nearly cancel can be off by a larger one. A member with unlike atoms of an element gives the sort that its note names. Unless the quantity names an element, that atom can be of another element from one member to the next, as the one that binds comes first. Outside metals each face has its own zero, its vacuum level, so a change of binding energy between faces includes that of their potentials, and spectra wouldn't show it as it stands. Members can differ in their site and coverage, and their own records have the known errors."], "members": [{"member": "hydroxylated α-Al₂O₃(0001), with 15.3 bridging OH per nm²", "note": "3d5/2 of Ru in RuCp2 (which has no bond to the surface), bonded to 10 C; counted from free RuCp2's Ru bonded to 10 C; its sort is unchecked against measurements", "r²SCAN": -0.83, "HSE06": -0.85, "PBEsol": -0.87}, {"member": "amorphous Al₂O₃ with 7.2 OH per nm²", "note": "3d5/2 of Ru in RuCp2 (which has no bond to the surface), bonded to 10 C; counted from free RuCp2's Ru bonded to 10 C; its sort is unchecked against measurements", "r²SCAN": -0.52, "HSE06": -0.52, "PBEsol": -0.58}], "agreement": {"margin": 0.1, "all methods": {"on_each_member's_sign": {"agree": 2, "disagree": 0}, "on_each_pair's_order": {"agree": 1, "disagree": 0}}, "HSE06 against r²SCAN": {"on_each_member's_sign": {"agree": 2, "disagree": 0}, "on_each_pair's_order": {"agree": 1, "disagree": 0}, "mean_difference": -0.01, "mean_absolute_difference_as_percent_of_the_mean_size": 1.5, "mean_absolute_difference_in_changes_between_members_as_percent_of_their_mean_size": 6.5}, "PBEsol against r²SCAN": {"on_each_member's_sign": {"agree": 2, "disagree": 0}, "on_each_pair's_order": {"agree": 1, "disagree": 0}, "mean_difference": -0.05, "mean_absolute_difference_as_percent_of_the_mean_size": 7.4, "mean_absolute_difference_in_changes_between_members_as_percent_of_their_mean_size": 6.5}}}, {"quantity": "C 1s binding energy from the clean face's vacuum level, in eV", "methods_and_checks": ["Plane-wave PAW DFT in VASP 6.6.1, as the difference of total energies with and without a core hole, corrected on a surface for the hole's periodic images. Each functional takes the same structure, which r²SCAN+rVV10 in our DFT code relaxed, mostly from a learned potential's proposal. Each element's binding energies are tied to one measured line, so the functionals' agreement on their size shows little, and it's their changes between members that test them. The runs have a frozen core, and on our test molecules r²SCAN's 2p shifts of Al, Si, P and S were on average 6 to 7% larger than all-electron PySCF's, by up to 0.6 eV, and some metals' were off by as large a share or more. A small shift whose initial- and final-state parts nearly cancel can be off by a larger one. A member with unlike atoms of an element gives the sort that its note names. Unless the quantity names an element, that atom can be of another element from one member to the next, as the one that binds comes first. Outside metals each face has its own zero, its vacuum level, so a change of binding energy between faces includes that of their potentials, and spectra wouldn't show it as it stands. Members can differ in their site and coverage, and their own records have the known errors."], "members": [{"member": "hydroxylated α-Al₂O₃(0001), with 15.3 bridging OH per nm²", "note": "1s of C in RuCp2 (which has no bond to the surface), bonded to H, 2 C and Ru; its sort is unchecked against measurements", "r²SCAN": 289.22, "HSE06": 289.29, "PBEsol": 289.32}, {"member": "amorphous Al₂O₃ with 7.2 OH per nm²", "note": "1s of C in RuCp2 (which has no bond to the surface), bonded to H, 2 C and Ru; its sort is unchecked against measurements", "r²SCAN": 289.42, "HSE06": 289.49, "PBEsol": 289.48}], "agreement": {"margin": 0.1, "all methods": {"on_each_member's_sign": {"agree": 2, "disagree": 0}, "on_each_pair's_order": {"agree": 1, "disagree": 0}}, "HSE06 against r²SCAN": {"on_each_member's_sign": {"agree": 2, "disagree": 0}, "on_each_pair's_order": {"agree": 1, "disagree": 0}, "mean_difference": 0.07, "mean_absolute_difference_as_percent_of_the_mean_size": 0.0, "mean_absolute_difference_in_changes_between_members_as_percent_of_their_mean_size": 0.0}, "PBEsol against r²SCAN": {"on_each_member's_sign": {"agree": 2, "disagree": 0}, "on_each_pair's_order": {"agree": 1, "disagree": 0}, "mean_difference": 0.08, "mean_absolute_difference_as_percent_of_the_mean_size": 0.0, "mean_absolute_difference_in_changes_between_members_as_percent_of_their_mean_size": 20.0}}}, {"quantity": "shift from free RuCp2's C bonded to H, 2 C and Ru, in eV", "methods_and_checks": ["Plane-wave PAW DFT in VASP 6.6.1, as the difference of total energies with and without a core hole, corrected on a surface for the hole's periodic images. Each functional takes the same structure, which r²SCAN+rVV10 in our DFT code relaxed, mostly from a learned potential's proposal. Each element's binding energies are tied to one measured line, so the functionals' agreement on their size shows little, and it's their changes between members that test them. The runs have a frozen core, and on our test molecules r²SCAN's 2p shifts of Al, Si, P and S were on average 6 to 7% larger than all-electron PySCF's, by up to 0.6 eV, and some metals' were off by as large a share or more. A small shift whose initial- and final-state parts nearly cancel can be off by a larger one. A member with unlike atoms of an element gives the sort that its note names. Unless the quantity names an element, that atom can be of another element from one member to the next, as the one that binds comes first. Outside metals each face has its own zero, its vacuum level, so a change of binding energy between faces includes that of their potentials, and spectra wouldn't show it as it stands. Members can differ in their site and coverage, and their own records have the known errors."], "members": [{"member": "hydroxylated α-Al₂O₃(0001), with 15.3 bridging OH per nm²", "note": "1s of C in RuCp2 (which has no bond to the surface), bonded to H, 2 C and Ru; counted from free RuCp2's C bonded to H, 2 C and Ru; its sort is unchecked against measurements", "r²SCAN": -0.87, "HSE06": -0.88, "PBEsol": -0.9}, {"member": "amorphous Al₂O₃ with 7.2 OH per nm²", "note": "1s of C in RuCp2 (which has no bond to the surface), bonded to H, 2 C and Ru; counted from free RuCp2's C bonded to H, 2 C and Ru; its sort is unchecked against measurements", "r²SCAN": -0.67, "HSE06": -0.68, "PBEsol": -0.74}], "agreement": {"margin": 0.1, "all methods": {"on_each_member's_sign": {"agree": 2, "disagree": 0}, "on_each_pair's_order": {"agree": 1, "disagree": 0}}, "HSE06 against r²SCAN": {"on_each_member's_sign": {"agree": 2, "disagree": 0}, "on_each_pair's_order": {"agree": 1, "disagree": 0}, "mean_difference": -0.01, "mean_absolute_difference_as_percent_of_the_mean_size": 1.3, "mean_absolute_difference_in_changes_between_members_as_percent_of_their_mean_size": 0.0}, "PBEsol against r²SCAN": {"on_each_member's_sign": {"agree": 2, "disagree": 0}, "on_each_pair's_order": {"agree": 1, "disagree": 0}, "mean_difference": -0.05, "mean_absolute_difference_as_percent_of_the_mean_size": 6.5, "mean_absolute_difference_in_changes_between_members_as_percent_of_their_mean_size": 20.0}}}]}